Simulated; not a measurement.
{"formula": "Ni2SbTe2", "space_group": "P6_3/mmc", "property": "vacancy", "of": {"defect": "Ni vacancy", "charge": 0}, "method": {"name": "r²SCAN+rVV10 supercell, relaxed in a fixed cell", "program": "dft", "known_error": "In 25 pure metals the vacancy's energy was 0.3 eV from the measured one on average and up to 1.1 eV off; no alloy or metallic compound was checked, and of magnetic compounds only two oxides, whose O vacancies were 0.3 and 0.9 eV too high."}, "notes": ["It is in a supercell of 70 atoms that repeats every 10.3 Å.", "In the compound the chemical potential of Ni is at most its element's, and wherever it is lower, the vacancy costs less by as much.", "The values leave out spin–orbit coupling."], "structure": {"cell": {"a": 3.889, "c": 15.902}, "sites": [["Ni", "4e", 0, 0, 0.1675], ["Sb", "2c", "1/3", "2/3", 0.25], ["Te", "4f", "1/3", "2/3", 0.5914]], "relaxed_in": "r²SCAN+rVV10", "starting_structure": "a measured one from the Crystallography Open Database"}, "values": {"formation_energy_with_its_atom_put_in_its_element_eV": 1.16, "the_same_with_no_atom_moved_eV": 1.23, "element_as": "ferromagnetic fcc Ni (space group Fm-3m)", "change_of_net_moment_muB": 0.0}, "ground_state": {"method": "r²SCAN+rVV10", "program": "dft", "energy_above_hull_meV_per_atom": 0, "magnetic_order": "none"}, "notes_on_the_results": {"notes": ["Relaxing moves the nearest atoms: 3 Te by 0.01 Å inwards on average; 3 Sb by 0.04 Å inwards on average; 1 Ni by 0.09 Å inwards.", "A learned potential (PET-OMat) gave DFT its first guess, and found no other low minimum by pushing the atoms around this vacancy."]}, "run_times": {"this_property": ["The learned potential PET-OMat, relaxations of a supercell with a vacancy (69 atoms, 1 defect position): 24 s on 16 vCPUs (Intel Xeon).", "r²SCAN+rVV10 relaxation in a fixed cell, 2 runs (12 k-points, 4 steps): 1.7 min (70 atoms) and 2.0 min (69 atoms) on 16 vCPUs (AMD EPYC).", "r²SCAN+rVV10 single point, 5 runs: from 55 s (69 atoms, 12 k-points) to 7.0 min (69 atoms, 108 k-points) on 16 vCPUs (AMD EPYC), summing to 14 min.", "r²SCAN+rVV10 single point (10 atoms, 84 k-points): 28 s on 4 vCPUs (AMD EPYC).", "Together these used 4.8 vCPU-hours.", "Its runs, timed or not, include those on the perfect crystal, but not any shared ones behind its element's energy."]}}